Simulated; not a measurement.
{"formula": "Ti2CoRhBi2", "space_group": "Pm", "property": "magnetic ground state among collinear orders", "method": {"name": "r²SCAN", "program": "dft", "known_error": "On insulators without a U in our tests, it told rightly whether a magnet has a net moment or is an antiferromagnet in 124 of 135, missed measured ordered moments by 0.4 μB on average, and gave an order to 9 of 22 that really have none. Its competing phases and elements may have used any of our builds. Put on one zero, their energies agreed within 0.13 meV per atom in nine of ten, but about one magnetic run in fifty ended in another state."}, "notes": ["The values leave out spin–orbit coupling.", "r²SCAN puts the magnetic metals Cr, Fe and Co too low in energy beside many of their compounds, so one that has been made can seem unstable, most of all where that element is among its competing phases."], "caution": "Some of these results are doubtful; see the notes after them.", "structure": {"cell": {"a": 7.491, "b": 4.314, "c": 14.355, "beta": 99.86}, "sites": [["Ti", "1a", 0, 0, 0], ["Ti", "1a", 0.2445, 0, 0.7494], ["Ti", "1a", 0.4931, 0, 0.4921], ["Ti", "1a", 0.7522, 0, 0.2503], ["Ti", "1b", 0.245, 0.5, 0.2503], ["Ti", "1b", 0.493, 0.5, 0.9996], ["Ti", "1b", 0.7464, 0.5, 0.7482], ["Ti", "1b", 0.9956, 0.5, 0.4913], ["Co", "1a", 0.0605, 0, 0.1883], ["Co", "1a", 0.3059, 0, 0.9374], ["Co", "1a", 0.81, 0, 0.4307], ["Co", "1b", 0.306, 0.5, 0.4305], ["Rh", "1a", 0.5578, 0, 0.6844], ["Rh", "1b", 0.0579, 0.5, 0.6856], ["Rh", "1b", 0.5604, 0.5, 0.1867], ["Rh", "1b", 0.8104, 0.5, 0.9371], ["Bi", "1a", 0.1223, 0, 0.3717], ["Bi", "1a", 0.3617, 0, 0.1216], ["Bi", "1a", 0.6105, 0, 0.8753], ["Bi", "1a", 0.868, 0, 0.6137], ["Bi", "1b", 0.131, 0.5, 0.8765], ["Bi", "1b", 0.367, 0.5, 0.6139], ["Bi", "1b", 0.6229, 0.5, 0.3768], ["Bi", "1b", 0.8832, 0.5, 0.1278]], "relaxed_in": "r²SCAN", "starting_structure": "a calculated one from the Open Quantum Materials Database"}, "values": {"magnetic_order": "none", "kind_of_order_is_decided_in_this_method": true, "net_moment_μB_per_formula_unit": 0.0}, "ground_state": {"method": "r²SCAN", "program": "dft", "energy_above_hull_meV_per_atom": 10}, "notes_on_the_results": {"notes": ["No moments survive from a start with parallel spins.", "The ground state's band edges weren't searched for again with spin–orbit coupling, so its gap with that may be too wide.", "Spin–orbit coupling narrows the gap in r²SCAN little, if at all. In our tests on such compounds of Pb, Bi or Po, that gap was typically 20 to 30% narrower than HSE06's, which may itself be too wide."]}}